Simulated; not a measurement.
{"formula": "SrTi(BO3)2", "space_group": "R-3", "property": "surface energy and band edges", "of": {"face": "(1 0 -1 4)", "termination": "O, with O at 0.49 Å and B at 0.87 Å beneath it as cut"}, "method": {"name": "r²SCAN on a slab, with HSE06 for the band edges that are marked so", "program": "dft", "known_error": "In our tests on ten faces, ionisation energies were on average 0.4 eV off in HSE06 and 0.8 in r²SCAN, and up to 1.1 and 1.7 too low (MgO), and seven faces' affinities 0.3 and 0.4 eV off on average, and up to 0.9 and 1.2; the surface energy is untested."}, "notes": ["The band edges are the crystal's own, and leave out the face's states in the gap.", "The cut breaks 5.2 Sr–O (2.56 Å) and 5.2 Ti–O (1.96 Å) bonds per nm², for the two new faces together.", "The slab is bare and stoichiometric. A learned potential (PET-OMat) chose its cut and starting positions, from which r²SCAN relaxed it, with its middle held. A reconstruction may have been missed.", "The remaining notes are on the crystal's structure and ground state.", "In a wide-gap oxide of Ti, V, Nb, Ta, Mo or W, the gap in r²SCAN is typically 0 to 15% below the measured edge of absorption, by our tests."], "structure": {"cell": {"a": 4.916, "c": 16.144}, "sites": [["Sr", "3a", 0, 0, 0], ["Ti", "3b", 0, 0, 0.5], ["B", "6c", 0, 0, 0.2352], ["O", "18f", 0.026, 0.4291, 0.9045]], "relaxed_in": "r²SCAN", "starting_structure": "a calculated one, made by putting other elements into a structure from the Materials Project or the Crystallography Open Database and relaxing it with the learned potential PET-OMat", "slab": {"atoms": 60, "thickness_A": 17.6, "surface_cell": {"a": 4.92, "b": 7.82, "gamma": 90.0}}}, "values": {"surface_energy_J_per_m2": 0.73, "ionisation_energy_eV": 7.07, "electron_affinity_eV": 3.59, "ionisation_energy_hse06_eV": 7.92, "electron_affinity_hse06_eV": 3.09, "gap_at_face_eV": 2.9, "filled_surface_states_above_valence_top_eV": 0.58, "tensile_surface_stress_averaged_over_directions_N_per_m": 1.4, "outer_atoms_move_out_from_slab_middle_A": {"O": -0.31}}, "ground_state": {"method": "r²SCAN", "program": "dft", "energy_above_hull_meV_per_atom": 8, "magnetic_order": "none"}, "run_times": {"this_property": ["The learned potential PET-OMat, first guess at the structure, which DFT may not use (10 atoms): 14 s on 4 vCPUs (Intel Xeon).", "The learned potential PET-OMat, screening and relaxations of candidate slabs, 3 runs (at most 128 atoms): from 2.7 min (1 face) to 13 min (14 faces) on 16 vCPUs (AMD EPYC), summing to 19 min.", "r²SCAN relaxation in a fixed cell, 6 runs (cell with vacuum): from 16 s (40 atoms, 12 k-points, 8 steps) to 40 s (80 atoms, 8 k-points, 5 steps) on 16 vCPUs, summing to 2.9 min.", "r²SCAN single point, 6 runs: from 8 s (10 atoms, 140 k-points) to 51 s (40 atoms, 15 k-points, cell with vacuum) on 4 vCPUs, summing to 2.5 min.", "r²SCAN single point, 6 runs: from 8 s (20 atoms, 75 k-points) to 34 s (80 atoms, 15 k-points, cell with vacuum) on 16 vCPUs (AMD EPYC), summing to 1.9 min.", "r²SCAN single point with band energies, 3 runs (bands at 29 k-points, cell with vacuum): from 38 s (60 atoms, 15 k-points) to 75 s (80 atoms, 15 k-points) on 16 vCPUs (AMD EPYC), summing to 2.7 min.", "r²SCAN single point with band energies, 2 runs (10 atoms, bands at 1 k-point): 5 s (4×4×4 k-mesh) and 5 s (81 k-points) on 4 vCPUs (AMD EPYC).", "HSE06 single point with band energies (10 atoms, 4×4×4 k-mesh, bands at 3 k-points): 9 s on 16 vCPUs (AMD EPYC).", "HSE06 single point, 3 runs (6 k-points, cell with vacuum): from 22 s (30 atoms) to 47 s (60 atoms) on 16 vCPUs (AMD EPYC), summing to 1.8 min.", "Together these used 7.7 vCPU-hours.", "These runs were for 3 cuts of its faces together."]}}